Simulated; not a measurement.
{"formula": "BaCaNiZn", "space_group": "R3m", "property": "orbital make-up of the electronic states", "method": {"name": "r²SCAN+rVV10, with Löwdin's projections of the states", "program": "our DFT code", "known_error": "In our tests on 61 crystals, our DFT code and VASP agreed within 0.05 eV on a centre and 1 point on a share nine times in ten, but another choice of orbitals often changes a share by 10 to 60% of itself, and typically moves a centre by 0.1 eV, or by 0.3 for an early metal's d and 0.7 for a metal's p."}, "notes": ["Our DFT code projects the states on free atoms' orbitals, made orthogonal by Löwdin's method, and our own script averages over energy, so counts and shares are approximate.", "A shell's centre is the mean energy of the middle 80% of its filled states, over all its element's atoms, and its marks are the means around their 10% and 90% points. Its count includes its share of the bonds, so a formally empty shell has one too.", "In our tests against measurement (in arXiv:1505.05245 and arXiv:2007.11150), r²SCAN put the d states of Zn and Cd 1.6 to 3.2 eV too high.", "Energies are from the Fermi level, and states are counted down to −12 eV, or −17 for Ba 5p and Zn 3d. A shell may have gaps between its marks, so its centre is a mean and needn't be a level. Weight in a distant band can pull a mark far out, and the centre too.", "Densities of states are of both spins, and are converged to about 5%, except beside narrow peaks and in dips. Those at the Fermi level are averaged over about 0.1 eV, so beside a steep edge they take in its tail.", "The rest of the states lies in shells that aren't named, such as most elements' outer s, or in no orbital, as between the atoms. Most metals' empty p shells aren't projected on, so their neighbours' counts and shares take in part of that weight.", "The empty d shells of Ba and Ca are projected on for the shares, and not for the counts.", "The d shells of Ba and Ca are wide enough to take in part of the neighbours' states, so their weight at the Fermi level can be too high.", "These states are calculated without spin–orbit coupling, which would split Ba 5p."], "structure": {"cell": {"a": 4.229, "c": 23.383}, "sites": [["Ba", "3a", 0, 0, 0], ["Ca", "3a", 0, 0, 0.1717], ["Ni", "3a", 0, 0, 0.4273], ["Zn", "3a", 0, 0, 0.7623]], "relaxed_in": "r²SCAN+rVV10", "starting_structure": "a calculated one from the Alexandria database"}, "values": {"filled_shells": {"Ba 5p": {"electrons_per_atom": 6.0, "centre_eV": -14.24, "lower_mark_eV": -14.5, "upper_mark_eV": -14.1}, "Ni 3d": {"electrons_per_atom": 9.2, "centre_eV": -1.61, "lower_mark_eV": -2.2, "upper_mark_eV": -1.1}, "Zn 3d": {"electrons_per_atom": 10.0, "centre_eV": -7.45, "lower_mark_eV": -7.5, "upper_mark_eV": -7.4}}, "states_at_the_fermi_level_per_eV_per_atom": 0.6, "mean_states_per_eV_per_atom_in_ranges_from_the_fermi_level": {"−1.5 to 0 eV": 1.03, "−0.3 to 0 eV": 0.37, "0 to 0.3 eV": 1.11, "0 to 1.5 eV": 1.03}, "shares_at_the_fermi_level_percent": {"Ba 5d": 30, "Ca 3d": 18, "Ni 3d": 14, "the rest": 38}, "states_at_the_fermi_level_per_eV_per_atom_of_its_element": {"Ba 5d": 0.73, "Ca 3d": 0.43, "Ni 3d": 0.32, "Zn 3d": 0.007}}, "ground_state": {"method": "r²SCAN+rVV10", "program": "our DFT code", "energy_above_hull_meV_per_atom": 60, "magnetic_order": "none"}, "notes_on_the_results": {"notes": ["Within 1.5 eV of the Fermi level the density of states, per eV and atom and averaged over about 0.1 eV, is highest (4.20) at the lower end of that range. Within 1.5 eV of the Fermi level it is lowest (0.17) at −0.85 eV."]}, "run_times": {"this_property": ["Our DFT code, r²SCAN+rVV10 single point with density of states, 2 runs (4 atoms, 10×10×10 k-mesh, 18×18×18 k-mesh for the density of states): 28 to 29 s each on 16 vCPUs (AMD EPYC).", "Of these, the runs added for the analysis of the shells (methods run: r²SCAN+rVV10) used 7.5 vCPU-minutes.", "Of these, the runs added for the analysis of the Fermi level (methods run: r²SCAN+rVV10) used 7.7 vCPU-minutes.", "A calculation may also rest on runs that weren't added for it."]}}